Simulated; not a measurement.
{"formula": "W2O2(PO4)(P2O7)", "space_group": "P-1", "property": "orbital make-up of the electronic states", "method": {"name": "r²SCAN+U (U = 3 eV on W), with Löwdin's projections of the states", "program": "our DFT code", "known_error": "In our tests on eleven compounds of Cr to Ni, VASP's U, which acts on other orbitals than our DFT code's, gave the d states 1 to 9 points more of the valence edge, in one made the lowest empty state another band's, and moved the d states' centre up by up to 0.4 eV and the anion's p down by up to 0.6 in the five where those were compared, while another choice of orbitals often changes a share by 10 to 60% of itself."}, "notes": ["Our DFT code projects the states on free atoms' orbitals, made orthogonal by Löwdin's method, and our own script averages over energy, so counts and shares are approximate.", "A shell's centre is the mean energy of the middle 80% of its filled states, over all its element's atoms, and its marks are the means around their 10% and 90% points. Its count includes its share of the bonds, so a formally empty shell has one too.", "What a shell has below the lowest energy that is counted, as in the 2s bands of N, O and F, is left out, so its count can be short.", "Energies are from the valence-band top, and states are counted down to −12 eV. A shell may have gaps between its marks, so its centre is a mean and needn't be a level. Weight in a distant band can pull a mark far out, and the centre too.", "The U lowers the filled states of the shell that it acts on and raises the empty ones, so these figures depend on its size.", "The shares of the highest filled and the lowest empty state are means over any states that are degenerate with them. Those within 0.3 eV can differ, since a flatter band nearby can outweigh that state.", "The rest of the states lies in shells that aren't named, such as most elements' outer s, or in no orbital, as between the atoms. Most metals' empty p shells aren't projected on, so their neighbours' counts and shares take in part of that weight.", "These states are calculated without spin–orbit coupling, which would split W 5d.", "The remaining notes are on the crystal's structure and ground state.", "The gap in r²SCAN+U may be too narrow, but a U on Mo or W can also open a gap in a crystal that is really a metal.", "The magnetic orders were compared without spin–orbit coupling, which is strong on W, and can change which is lowest.", "r²SCAN+U can choose the wrong magnetic order, or give one to a crystal that really has none.", "A U can give moments to a compound with one d electron that really has none, as it does the metal SrVO₃, and VO₂, whose ions really pair."], "caution": "The crystal's structure or ground state is in some doubt; see the notes after the results.", "structure": {"cell": {"a": 6.348, "b": 7.489, "c": 11.429, "alpha": 77.28, "beta": 86.43, "gamma": 78.12}, "sites": [["W", "2i", 0.1949, 0.2021, 0.1005], ["W", "2i", 0.2477, 0.1957, 0.5973], ["P", "2i", 0.1161, 0.4576, 0.3212], ["P", "2i", 0.2577, 0.7861, 0.3327], ["P", "2i", 0.2719, 0.9473, 0.8857], ["O", "2i", 0.0723, 0.7913, 0.4232], ["O", "2i", 0.1059, 0.8214, 0.8909], ["O", "2i", 0.1115, 0.4615, 0.6497], ["O", "2i", 0.1335, 0.3512, 0.2184], ["O", "2i", 0.179, 0.3752, 0.9769], ["O", "2i", 0.2337, 0.1154, 0.7842], ["O", "2i", 0.2476, 0.334, 0.425], ["O", "2i", 0.2398, 0.6232, 0.2641], ["O", "2i", 0.2407, 0.9648, 0.2399], ["O", "2i", 0.2553, 0.0066, 0.0074], ["O", "2i", 0.3265, 0.9718, 0.5847], ["O", "2i", 0.4716, 0.7254, 0.3944], ["O", "2i", 0.4953, 0.8209, 0.8809]], "relaxed_in": "r²SCAN+U (U = 3 eV on W)", "starting_structure": "a calculated one from the Materials Project"}, "values": {"filled_shells": {"W 5d": {"electrons_per_atom": 3.2, "centre_eV": -5.57, "lower_mark_eV": -9.2, "upper_mark_eV": -1.7}, "P 3p": {"electrons_per_atom": 1.0, "centre_eV": -7.3, "lower_mark_eV": -10.0, "upper_mark_eV": -3.9}, "O 2p": {"electrons_per_atom": 4.9, "centre_eV": -4.75, "lower_mark_eV": -8.7, "upper_mark_eV": -2.5}}, "shares_within_0.3_eV_of_the_valence_band_top_percent": {"W 5d": 58, "O 2p": 36, "P 3p": 2, "the rest": 4}, "shares_within_0.3_eV_of_the_conduction_band_bottom_percent": {"W 5d": 70, "O 2p": 21, "P 3p": 4, "the rest": 5}, "shares_of_the_highest_filled_state_percent": {"W 5d": 55, "O 2p": 39, "P 3p": 2, "the rest": 3}, "shares_of_the_lowest_empty_state_percent": {"W 5d": 71, "O 2p": 20, "P 3p": 4, "the rest": 5}, "other_spins_edge_below_the_valence_band_top_eV": 1.97, "other_spins_edge_above_the_conduction_band_bottom_eV": 0.01, "top_and_bottom_have_opposite_spins": false}, "ground_state": {"method": "r²SCAN+U", "program": "our DFT code", "energy_above_hull_meV_per_atom": 6, "magnetic_order": "ferromagnetic", "kind_of_order_is_decided_in_this_method": false}, "notes_on_the_results": {"notes": ["The remaining notes are on the crystal's structure and ground state.", "The magnetic order is undecided, since the lowest states are too close to rank with confidence.", "The electrons with a U may settle in several states, and this is the lowest that a search found in this cell."]}, "run_times": {"this_property": ["Our DFT code, r²SCAN+U single point with density of states (36 atoms, 48 k-points, 360-point k-mesh for the density of states, spin-polarised): 5.4 min on 16 vCPUs (AMD EPYC)."]}}